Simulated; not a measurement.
{"formula": "Pt15Zn4Sb", "space_group": "P4/mmm", "property": "plasma frequency and Fermi velocity", "method": {"name": "r²SCAN", "program": "The DFT code and BoltzTraP2 26.3.1", "known_error": "In our tests on 28 metals, its plasma frequencies missed the measured ones by 13% in the median and were mostly too high, most of all in the magnets Fe and FeSn, at 1.7 and 2.6 times the measured."}, "notes": ["BoltzTraP2 interpolated the bands from 3125 irreducible k-points. The sums over the Fermi surface are at 300 K, without spin–orbit coupling. The plasma frequency is Drude's, unscreened. All electrons are taken to have one mean free path λ, which isn't calculated. Correlations that make electrons heavier are left out."], "structure": {"cell": {"a": 3.921, "c": 19.678}, "sites": [["Pt", "1a", 0, 0, 0], ["Pt", "2e", 0, 0.5, 0.5], ["Pt", "2g", 0, 0, 0.2052], ["Pt", "2g", 0, 0, 0.4017], ["Pt", "4i", 0, 0.5, 0.1074], ["Pt", "4i", 0, 0.5, 0.3037], ["Zn", "2h", 0.5, 0.5, 0.2071], ["Zn", "2h", 0.5, 0.5, 0.4017], ["Sb", "1c", 0.5, 0.5, 0]], "relaxed_in": "r²SCAN", "starting_structure": "a calculated one from the Alexandria database"}, "values": {"plasma_frequency_eV": 3.84, "rms_fermi_velocity_1e5_m_per_s": 3.31, "resistivity_times_mean_free_path_1e-16_ohm_m2": 12.3, "lowest_plasma_frequency_eV": 2.55, "highest_plasma_frequency_eV": 4.35, "resistivity_times_mean_free_path_along_best_axis_1e-16_ohm_m2": 9.8, "resistivity_times_mean_free_path_along_worst_axis_1e-16_ohm_m2": 24.7}, "ground_state": {"method": "r²SCAN", "program": "dft", "energy_above_hull_meV_per_atom": 13, "magnetic_order": "none"}, "notes_on_the_results": {"notes": ["The plasma frequency is 4.35 eV in the ab plane and 2.55 along c, with a root mean square of 3.84. On their own k-mesh, these sums have 0.78 states per eV and atom at the Fermi level.", "The resistivity times λ is 9.80 × 10⁻¹⁶ Ω m² in the ab plane and 24.7 along c, with a harmonic mean of 12.3."]}, "run_times": {"this_property": ["r²SCAN single point with band energies, 17 runs (20 atoms, 144 k-points): from 14 s (bands at 44 k-points) to 2.6 min (bands at 320 k-points) on 16 vCPUs, summing to 14 min.", "BoltzTraP2, band interpolation and Boltzmann transport, 6 runs (20 atoms, 13 bands): from 4 s (200 irreducible k-points) to 84 s (3,125 irreducible k-points) on 4 vCPUs (Intel Xeon), summing to 2.0 min.", "Together these used 3.9 vCPU-hours."]}}